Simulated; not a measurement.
{"formula": "MnIn2F8", "space_group": "C2/m", "property": "electronic permittivity and Born charges", "method": {"name": "HSE06 perturbation theory, with the ions held, on the structure from r²SCAN+U (U = 1.7 eV on Mn), in its magnetic order", "program": "dft", "known_error": "In our tests of HSE06 on 15 magnetic insulators, beside four in which it gave no value or didn't finish, the electronic permittivity was typically 6% from the measured one, and no crystal's mean error was much over 10%, except in two compounds of Eu, whose values were 20 and 51% too high."}, "notes": ["The indices and the reflectance, at normal incidence, hold well below the gap and above the vibrations, and the polarisability is by Clausius and Mossotti's relation. A single permittivity is a mean over directions, and the single index and the reflectance follow from the mean electronic permittivity. The principal indices are listed lowest first, and the birefringence is their spread.", "Tensors have x along a and y in the plane of a and b, and a Born tensor is that of the atom at its site's listed position, with a row for each direction of the field. An element's sites are numbered in the structure's order.", "The structure's stability wasn't tested in HSE06.", "The remaining notes are on the crystal's structure and ground state.", "In our tests on five chlorides and bromides, the gap in r²SCAN with a U was up to 1.5 eV too narrow. We have tested no fluoride, whose gap may be several eV too narrow.", "r²SCAN+U can choose the wrong magnetic order, or give one to a crystal that really has none."], "values": {"electronic_permittivity": 2.29, "refractive_index": 1.51, "principal_refractive_indices": [1.489, 1.507, 1.547], "birefringence": 0.058, "reflectance_below_the_gap": 0.042, "electronic_polarisability_Å3_per_formula_unit": 10.6, "electronic_permittivity_tensor": [[2.38, 0, -0.04], [0, 2.27, 0], [-0.04, 0, 2.22]], "born_charges_e": [{"site": "Mn", "mean": 2.45, "tensor": [[2.62, 0, 0.06], [0, 2.03, 0], [0.03, 0, 2.71]]}, {"site": "In", "mean": 3.27, "tensor": [[3.47, 0, -0.08], [0, 3.48, 0], [-0.07, 0, 2.87]]}, {"site": "F1", "mean": -1.1, "tensor": [[-1.49, 0, 0.49], [0, -0.73, 0], [0.53, 0, -1.08]]}, {"site": "F2", "mean": -1.06, "tensor": [[-1.46, 0, 0.11], [0, -0.73, 0], [0.1, 0, -0.99]]}, {"site": "F3", "mean": -1.17, "tensor": [[-0.91, 0.01, -0.27], [0.03, -1.51, -0.2], [-0.29, -0.14, -1.08]]}]}, "structure": {"cell": {"a": 8.867, "b": 6.678, "c": 5.153, "beta": 104.16}, "sites": [["Mn", "2a", 0, 0, 0], ["In", "4i", 0.3201, 0, 0.5631], ["F", "4i", 0.1661, 0, 0.7964], ["F", "4i", 0.4361, 0, 0.252], ["F", "8j", 0.1455, 0.1939, 0.2988]], "relaxed_in": "r²SCAN+U (U = 1.7 eV on Mn)", "starting_structure": "a calculated one from the Alexandria database"}, "ground_state": {"method": "r²SCAN+U", "program": "dft", "energy_above_hull_meV_per_atom": 21, "magnetic_order": "antiferromagnetic"}, "run_times": {"this_property": ["HSE06 single point (22 atoms, 18 k-points, spin-polarised): 50 s on 16 vCPUs (Intel Xeon).", "HSE06 DFPT permittivity and Born charges with their ground state (22 atoms, 18 k-points, further k-points of its own for the field's response, spin-polarised): 3.0 min on 32 vCPUs (AMD EPYC).", "Together these used 1.8 vCPU-hours."]}}